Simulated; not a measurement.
{"formula": "C18H17N3", "space_group": "P-1", "property": "relaxed structure and formation energy", "method": {"name": "r²SCAN+rVV10", "program": "dft", "known_error": "On molecular and organic crystals with hydrogen in our tests, none with a Hubbard U, it put 14 formation energies 0.1 eV per atom below their measured enthalpies, and made volumes 5% too small, on average. Its competing phases and elements may have used any of our builds. Put on one zero, their energies agreed within 0.13 meV per atom in nine of ten, but about one magnetic run in fifty ended in another state."}, "notes": ["The hull is built from a list of measured and predicted phases of these elements, in the same method. Most of those were relaxed by a learned potential and then loosely by DFT, which in a few left the potential's cell as it was.", "The formation energy leaves out zero-point energy, which matters with so much hydrogen.", "The cohesive energy is relative to free atoms, and not to free molecules.", "An organic compound can lie far above the hull and still keep, since its bonds change only over high barriers.", "The groups are judged by their atoms' distances, and leave out bonds to metals.", "A label such as C1 counts that element's sites, in the structure's order.", "The formation energy is relative to graphite, H₂ molecules and N₂ molecules.", "Our list of phases has no other structure of this formula, so none was compared."], "caution": "Some of these results are doubtful; see the notes after them.", "values": {"formation_energy_eV_per_atom": 0.028, "energy_above_hull_meV_per_atom": 211, "cohesive_energy_eV_per_atom": 5.05, "band_gap_eV": 1.77, "gap_is_direct": false, "least_direct_gap_eV": 1.8, "density_g_per_cm3": 1.29, "volume_Å3_per_atom": 9.32, "magnetic_order": "none", "covalent_groups_of_non_metals_per_formula_unit": {"C18H17N3": 1}, "dimensions_of_bonding": 0, "is_polar": false, "nearest_neighbours_Å": {"C–H": 1.08, "C–N": 1.16, "C–C": 1.35}, "neighbours": {"C1, C2, C3, C5, C10 and C14": "1 H at 1.08 to 1.09 Å and 2 C at 1.35 to 1.45 Å (C–C–C 119 to 125°)", "C4 and C11": "1 N at 1.16 Å and 1 C at 1.42 Å (N–C–C 178 to 179°)", "C6 and C9": "3 C at 1.37 to 1.50 Å", "C7": "3 C (1 at 1.39 and 2 at 1.42 Å)", "C8": "1 N at 1.35 Å and 2 C at 1.40 and 1.45 Å", "C12 and C13": "2 H at 1.09 to 1.10 Å (106 to 107° apart) and 2 C at 1.49 to 1.54 Å (C–C–C 111 to 115°)", "C15": "1 H at 1.09 Å, 1 N at 1.33 Å and 1 C at 1.39 Å (N–C–C 123°)", "C16": "4 C (2 at 1.53 and 2 at 1.54 Å)", "C17 and C18": "3 H at 1.09 Å and 1 C at 1.53 Å", "H1, H2, H3, H4, H5, H6, H7, H8, H9, H10, H11, H12, H13, H14, H15, H16 and H17": "1 C at 1.08 to 1.10 Å", "N1 and N3": "1 C at 1.16 Å", "N2": "2 C at 1.33 and 1.35 Å (118° apart)"}, "lowest_mixture_of_other_formulas": [{"formula": "C", "share_of_atoms": 0.421}, {"formula": "NH3", "space_group": "P2_13", "share_of_atoms": 0.316, "formation_energy_eV_per_atom": -0.365, "structure_is_from": "the Materials Project"}, {"formula": "CH4", "space_group": "I-43m", "share_of_atoms": 0.263, "formation_energy_eV_per_atom": -0.258, "structure_is_from": "the Materials Project"}], "energy_above_that_mixture_meV_per_atom": 211}, "structure": {"cell": {"a": 8.429, "b": 9.398, "c": 9.498, "alpha": 90.21, "beta": 70.42, "gamma": 87.38}, "sites": [["C", "2i", 0.0055, 0.097, 0.1475], ["C", "2i", 0.0272, 0.0046, 0.7475], ["C", "2i", 0.0437, 0.8084, 0.3964], ["C", "2i", 0.0627, 0.3621, 0.3417], ["C", "2i", 0.0765, 0.6958, 0.9763], ["C", "2i", 0.0969, 0.9022, 0.2817], ["C", "2i", 0.1021, 0.6218, 0.553], ["C", "2i", 0.1225, 0.8031, 0.8704], ["C", "2i", 0.1551, 0.7057, 0.4276], ["C", "2i", 0.1989, 0.596, 0.9857], ["C", "2i", 0.2064, 0.5114, 0.5818], ["C", "2i", 0.2801, 0.9085, 0.1904], ["C", "2i", 0.3293, 0.6862, 0.3177], ["C", "2i", 0.3633, 0.607, 0.8902], ["C", "2i", 0.3984, 0.7182, 0.7892], ["C", "2i", 0.4011, 0.8297, 0.2573], ["C", "2i", 0.4232, 0.9176, 0.3844], ["C", "2i", 0.4265, 0.1957, 0.8631], ["H", "2i", 0.0534, 0.3086, 0.9508], ["H", "2i", 0.0889, 0.1883, 0.5356], ["H", "2i", 0.1334, 0.1123, 0.0751], ["H", "2i", 0.1578, 0.0162, 0.6791], ["H", "2i", 0.167, 0.5112, 0.0658], ["H", "2i", 0.2981, 0.8642, 0.0786], ["H", "2i", 0.3129, 0.0202, 0.1739], ["H", "2i", 0.3027, 0.9455, 0.4708], ["H", "2i", 0.3209, 0.6202, 0.2251], ["H", "2i", 0.3406, 0.2532, 0.8164], ["H", "2i", 0.3745, 0.0928, 0.9019], ["H", "2i", 0.414, 0.6286, 0.3657], ["H", "2i", 0.4333, 0.2563, 0.9593], ["H", "2i", 0.4634, 0.5317, 0.8921], ["H", "2i", 0.4866, 1.015, 0.3418], ["H", "2i", 0.5007, 0.8566, 0.4371], ["H", "2i", 0.4737, 0.2711, 0.2865], ["N", "2i", 0.1973, 0.3504, 0.2542], ["N", "2i", 0.2827, 0.814, 0.7786], ["N", "2i", 0.2876, 0.4179, 0.6061]], "relaxed_in": "r²SCAN+rVV10", "before_relaxation": {"source": "a measured one from the Crystallography Open Database", "space_group": "P-1", "cell": {"a": 8.491, "b": 9.652, "c": 9.653, "alpha": 89.06, "beta": 70.47, "gamma": 87.02}, "sites": [["C", "2i", 0.006, 0.0942, 0.1514], ["C", "2i", 0.0259, 0.0047, 0.7452], ["C", "2i", 0.044, 0.8078, 0.3967], ["C", "2i", 0.0633, 0.3627, 0.3431], ["C", "2i", 0.0747, 0.7006, 0.9729], ["C", "2i", 0.0963, 0.9002, 0.285], ["C", "2i", 0.103, 0.6228, 0.5516], ["C", "2i", 0.12, 0.8057, 0.8691], ["C", "2i", 0.1551, 0.7048, 0.4291], ["C", "2i", 0.1958, 0.6026, 0.9839], ["C", "2i", 0.2075, 0.5133, 0.5822], ["C", "2i", 0.2788, 0.9051, 0.1928], ["C", "2i", 0.3284, 0.6873, 0.32], ["C", "2i", 0.3575, 0.6138, 0.8922], ["C", "2i", 0.3934, 0.7224, 0.7928], ["C", "2i", 0.3997, 0.8281, 0.2594], ["C", "2i", 0.4209, 0.9123, 0.3839], ["C", "2i", 0.4294, 0.1959, 0.8594], ["H", "2i", 0.0356, 0.3042, 0.9655], ["H", "2i", 0.0684, 0.1887, 0.5455], ["H", "2i", 0.1156, 0.0997, 0.0883], ["H", "2i", 0.1372, 0.0131, 0.6873], ["H", "2i", 0.1678, 0.531, 0.0521], ["H", "2i", 0.2945, 0.8653, 0.0972], ["H", "2i", 0.3078, 0.0014, 0.1777], ["H", "2i", 0.3133, 0.9327, 0.4565], ["H", "2i", 0.3263, 0.6298, 0.2392], ["H", "2i", 0.3547, 0.2455, 0.8181], ["H", "2i", 0.3848, 0.1081, 0.8964], ["H", "2i", 0.4011, 0.6402, 0.3667], ["H", "2i", 0.4412, 0.2491, 0.9382], ["H", "2i", 0.4413, 0.5498, 0.8967], ["H", "2i", 0.4721, 0.9974, 0.3454], ["H", "2i", 0.4906, 0.8597, 0.4283], ["H", "2i", 0.4964, 0.2707, 0.2684], ["N", "2i", 0.1952, 0.3531, 0.2577], ["N", "2i", 0.2797, 0.8177, 0.7794], ["N", "2i", 0.2874, 0.4226, 0.6069]]}}, "measured": ["Measured at an unlisted temperature: a = 8.491 Å, b = 9.652 Å, c = 9.653 Å, α = 89.06°, β = 70.47° and γ = 87.02° (Chen, Acta Crystallographica E, 2011; COD 2229031). The relaxed volume is 4.9% smaller. In the measured cell, the relaxed fractional coordinates put every atom but H within 0.08 Å of its measured place, and every H within 0.25 Å. A measured place of H is often rough, above all where it was found with X-rays, which hardly see H and put it too near the atom that it is bonded to."], "notes_on_the_results": {"notes": ["DFT reaches this structure both by itself and after a learned potential has taken the relaxation's first steps. No distortion of lower symmetry was looked for, except any that an order of spins or orbitals brings, so the crystal may be unstable against one.", "The strongest bonds, judged by their lengths, form separate C₁₈H₁₇N₃ groups, and the shortest contact between those is H–H at 2.04 Å. Between atoms other than H it is C–C at 3.24 Å.", "No moments survive from a start with parallel spins.", "The band gap is indirect, from the zone-boundary point k = (0.5, 0.5, 0.5) to the zone-boundary point k = (0.5, 0, 0). The least direct gap lies at the zone-boundary point k = (0.5, 0.5, 0.5). Here k is in the reciprocal axes of the conventional cell.", "In our tests on crystals of molecules, so narrow a gap in r²SCAN+rVV10 was typically 25 to 40% narrower than HSE06's, which may itself be too narrow."]}, "run_times": {"relaxation_and_ground_state": ["The learned potential PET-MAD, first guess at the structure, which DFT may not use (76 atoms): 1.7 min on 4 vCPUs (AMD EPYC).", "r²SCAN+rVV10 single point, 2 runs (76 atoms, spin-polarised): 27 s (18 k-points) and 33 s (3×3×3 k-mesh) on 16 vCPUs (Intel Xeon).", "r²SCAN+rVV10 relaxation, 4 runs (76 atoms): from 19 s (64 k-points, 2 steps) to 63 s (18 k-points, 13 steps) on 16 vCPUs, summing to 2.1 min.", "r²SCAN+rVV10 single point with band energies, 2 runs (76 atoms, 3×3×3 k-mesh): 10 s (bands at 14 k-points) and 30 s (bands at 68 k-points) on 16 vCPUs.", "Together these used 67 vCPU-minutes."]}}